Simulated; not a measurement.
{"formula": "KNaEuTaO5", "space_group": "P4/nmm", "property": "lattice thermal conductivity", "of": {"temperature_K": 600}, "method": {"name": "the phonons' Boltzmann equation with three-phonon, four-phonon and isotope scattering but none by spins, and wave-like tunnelling between branches, on forces from r²SCAN", "program": "The DFT code, phono3py 4.13 and FourPhonon 1.3, with our own scripts for the force constants", "known_error": "In our tests near 300 K, some in PBEsol, crystals that were too anharmonic for this method or had imaginary modes came out at 0.3 to 4 times the measured value."}, "notes": ["The forces are those of the antiferromagnetic state that was calculated, at 0 K. Heat that the spins carry is left out, and so is their scattering of phonons. That scattering would lower the lattice's part, above all where the spins are disordered. In our test at 300 K, MnF₂, MnO and MnTe, and NiO and Fe₂O₃ with a U, came out at 0.7 to 1.4 times their measured conductivities, but Cr₂O₃ at 3.4 times.", "An element's sites are numbered in the order in which the structure lists them.", "Wavevectors q are in the reciprocal axes of the conventional cell.", "The values leave out spin–orbit coupling.", "The remaining notes are on the crystal's structure and ground state.", "r²SCAN puts Eu's filled 4f levels too high, which narrows the gap of a compound of divalent Eu or closes it, and its volume can be 5% too small. It also binds trivalent Eu too weakly, by about 0.6 eV for each Eu atom beyond its usual error, in our test against measurement.", "Beside the open 4f shell of trivalent Ce, Eu or Yb, the gap in r²SCAN usually opens at the 4f levels, and was 4 to 8 times too narrow in our tests on five oxides.", "r²SCAN can choose the wrong magnetic order, or give one to a crystal that really has none."], "caution": "Some of these results are doubtful; see the notes after them.", "structure": {"origin_choice": 2, "cell": {"a": 5.683, "c": 8.214}, "sites": [["K", "2a", 0.75, 0.25, 0], ["Na", "2c", 0.25, 0.25, 0.242], ["Eu", "2b", 0.75, 0.25, 0.5], ["Ta", "2c", 0.25, 0.25, 0.7404], ["O", "2c", 0.25, 0.25, 0.9649], ["O", "8j", 0.0185, 0.0185, 0.6693]], "relaxed_in": "r²SCAN", "starting_structure": "a measured one from the Crystallography Open Database"}, "values": {"conductivity_W_per_m_K": null}, "ground_state": {"method": "r²SCAN", "program": "dft", "energy_above_hull_meV_per_atom": 0, "magnetic_order": "antiferromagnetic"}, "notes_on_the_results": {"notes": ["The conductivity isn't settled, since at 600 K the calculated widths of its phonons are on average 8.3% of their frequencies, and we trust this perturbation theory only up to 8%. The fitted force constants give no imaginary phonon.", "The solution itself came to 1.72 W/(m K), as a mean over directions. That and the figures below may be far off, and count as no values. In our tests, crystals that were too anharmonic mostly came out at 0.4 to 0.9 times their measured conductivities, but CuI at 4 times. The force constants were fitted to the forces in 66 randomly displaced supercells, with Born charges found by perturbation theory with PBEsol+U, on the crystal as relaxed in that, with a U of 8.8 eV on Eu.", "By direction, the solution came to 1.95 W/(m K) in the plane of a and b, and 1.25 along c.", "The heat capacity is 2.64 MJ/(m³ K). In displacements as large as classical thermal motion's, the cubic forces are 23% of the harmonic ones. The strongest bonds set that figure, which says little of a loosely held atom. Over all the modes, most of which carry little heat, the phonons' widths are on average 8.3% of their frequencies. Four-phonon collisions make 18% of the scattering of those that carry the heat.", "Half of the heat is carried by phonons below 46 cm⁻¹, and nine tenths below 320, in a spectrum that reaches 837 and whose widest gap runs from 764 to 809. Half is carried by free paths of over 14 nm, in modes that hold 0.65% of the heat capacity. Half is carried by phonons that are faster than 2.3 km/s, and half by those that live longer than 5.0 ps. These medians follow whichever modes still carry the heat, so more scattering can raise them.", "By frequency, in steps of 50 cm⁻¹ from zero, the shares of the heat are 58, 19, 6, 3, 3, 1, 2, 3 and 1%, with 5% above 450. By branch, counted from the lowest at each wavevector, the first 6 carry 20, 27, 19, 2, 5 and 3%, and the other 48 together 24%.", "These are the 8 modes with the largest shares of the heat on this mesh of 405 wavevectors, each with its number of equivalent wavevectors, its frequency, speed and lifetime, and their joint share: branch 3 at q = (1/9, 0, 0), ×4, 36 cm⁻¹, 5.4 km/s, 12 ps, 7.1%; branch 1 at q = (1/9, 0, 0), ×4, 15 cm⁻¹, 2.3 km/s, 36 ps, 3.8%; branch 2 at q = (1/9, 0, 0), ×4, 16 cm⁻¹, 2.4 km/s, 33 ps, 3.7%; branch 3 at q = (1/9, 1/9, 0), ×4, 45 cm⁻¹, 4.7 km/s, 8.8 ps, 3.5%; branch 2 at q = (1/9, 0, 1/5), ×8, 30 cm⁻¹, 2.6 km/s, 12 ps, 3.3%; branch 2 at q = (1/9, 1/9, 1/5), ×8, 37 cm⁻¹, 3.0 km/s, 9.6 ps, 3.1%; branch 1 at q = (1/9, 0, 1/5), ×8, 24 cm⁻¹, 2.3 km/s, 14 ps, 3.0%; branch 3 at q = (1/9, 0, 1/5), ×8, 47 cm⁻¹, 4.2 km/s, 4.1 ps, 3.0%. The modes nearest Γ also stand for the longer waves that the mesh misses, so their shares, and those of the lowest frequencies, depend on the mesh. The four-phonon rates are sampled at random, so the lifetime and share of a mode that is scattered mostly that way can be far off.", "It would be 22% higher without four-phonon scattering, the same with one isotope of each element, and the same by relaxation times. Tunnelling between modes gives 27% of it, or 0.47 W/(m K), which is left out of the shares of the heat above. Our own correction for the longest sound waves, which phono3py's mesh samples poorly, gives 11% of the conductivity. In grains of 100 nm, whose walls scatter every phonon, it is 1.49 W/(m K), or 87% as much. That includes 0.47 W/(m K) of tunnelling, which was calculated again with the walls' scattering added to the modes' widths. Of the heat in those grains, tunnelling aside, half is carried below 53 cm⁻¹ and nine tenths below 357, and the lowest three branches carry 58%. With tunnelling, the conductivity within such a grain is 1.68 W/(m K) along a, 1.68 along b and 1.09 along c. Tunnelling isn't calculated again for the mean values without four-phonon scattering and with one isotope of each element, but is held at 0.47 W/(m K).", "By the fitted force constants, the lowest optical mode at Γ is 70 cm⁻¹, moving the atoms mostly along c, with 93% of its kinetic energy on K; and the lowest mode of the waves that double the cell, at M, is 28 cm⁻¹, moving the atoms mostly along c, with 59% of its kinetic energy on K, 18% on O (12% on O2) and 12% on Ta. Under 40 cm⁻¹ the fit can be off by tens of cm⁻¹, and can hide a weak instability. A mode can be low because its atoms are heavy, so these shares needn't show which atom is held most loosely.", "At 600 K its phonons are strongly damped. Heat then also shifts their frequencies, which is left out, and can change the value by a third or more.", "A separate calculation of its harmonic spectrum, by frozen waves, found no imaginary mode at its own wavevectors.", "The remaining notes are on the crystal's structure and ground state.", "Its Eu has a moment of about 6 μB, which marks it as trivalent, or nearly so. The real trivalent ion has no moment in its ground state, since its orbital moment, which is left out here, cancels its spin. r²SCAN also puts its one empty majority-spin 4f level at or just above the Fermi level, which closes any real gap or makes it far too narrow."]}, "run_times": {"this_property": ["Drawing of randomly displaced supercells: 2 s on 4 vCPUs (AMD EPYC).", "r²SCAN single point, 70 runs (spin-polarised): from 17 s (54 atoms, 6 k-points) to 86 s (90 atoms, 12 k-points) on 16 vCPUs, summing to 49 min.", "PBEsol+U single point, 5 runs (18 atoms, spin-polarised): from 13 s (36 k-points, light settings) to 39 s (150 k-points) on 4 vCPUs (AMD EPYC), summing to 96 s.", "PBEsol+U search for the lowest filling of the orbitals, 2 runs (18 atoms, spin-polarised, light settings): 13 s (18 k-points) and 36 s (8 k-points) on 4 vCPUs (AMD EPYC).", "PBEsol+U relaxation (18 atoms, 36 k-points, spin-polarised, 6 steps): 35 s on 4 vCPUs (AMD EPYC).", "PBEsol+U single point with band energies, 2 runs (18 atoms, 150 k-points, spin-polarised): 20 s (bands at 23 k-points) and 22 s (bands at 43 k-points) on 16 vCPUs (AMD EPYC).", "PBEsol+U DFPT permittivity and Born charges with their ground state (18 atoms, 64 k-points, 64-point k-mesh for the field's response in a reduced basis, spin-polarised): 3.0 min on 16 vCPUs (AMD EPYC).", "phono3py and FourPhonon, phonon Boltzmann transport with three-phonon scattering and randomly sampled four-phonon processes, after a fit of force constants to given forces (18 atoms, 405 three-phonon q-points): 4.8 min on 16 vCPUs (AMD EPYC).", "Together these used 16 vCPU-hours."]}}